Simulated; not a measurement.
{"material": "amorphous Ti₆₂Nb₂₄Lu₁₄ oxide", "nominal_atomic_percent": {"Lu": 4.59, "Nb": 7.87, "O": 67.21, "Ti": 20.33}, "how_its_cells_were_made": "The learned potential PET-MAD-S 1.6 cooled 6 melts of about 99 atoms (starting temperature 3100 to 3900 K) at 67 to 85 K/ps, with its pressure corrected to DFT's, to 45% of their starting temperature, and then to 300 K in a few ps. VASP, in r²SCAN+rVV10 without spin, then relaxed each glass's atoms and volume at 0 K. Springs kept the hot anions from pairing. So fast a quench leaves more disorder than a real glass has, and the composition may really crystallise or unmix.", "cell": "Number 5 of 5. One cell's values scatter about the glass's.", "atoms_in_the_cell": {"Lu": 5, "Nb": 9, "O": 70, "Ti": 20}, "structure": {"method": "A learned potential's quench, last relaxed in r²SCAN+rVV10 by our DFT code.", "cubic_cell_side_angstrom": 10.882, "positions_angstrom": {"Lu": [[8.61, 1.31, 5.69], [5.74, 7.68, 9.53], [8.93, 8.42, 0.1], [2.73, 10.18, 9.79], [1.43, 2.73, 9.57]], "Nb": [[10.05, 0.4, 9.07], [6.83, 6.3, 1.79], [6.13, 3.83, 5.42], [4.4, 4.73, 0.23], [0.33, 7.62, 8.6], [2.65, 3.97, 6.01], [6.62, 3.2, 8.4], [8.28, 5.99, 7.8], [0.91, 0.95, 4.79]], "O": [[10.03, 3.39, 2.87], [5.9, 8.75, 5.5], [10.28, 2.4, 8.67], [8.29, 8.52, 3.97], [5.4, 10.18, 2.74], [0.93, 1.62, 2.96], [3.18, 8.73, 5.51], [5.26, 3.51, 9.74], [7.1, 2.44, 6.71], [10.62, 7.05, 10.46], [3.33, 1.57, 9.4], [2.51, 4.55, 0.1], [0.79, 10.29, 5.87], [4.15, 6.06, 9.56], [8.26, 2.89, 0.74], [9.16, 4.47, 6.57], [9.77, 0.09, 4.17], [7.8, 1.92, 9.39], [8.52, 10.13, 1.51], [9.59, 5.8, 4.2], [4.74, 3.07, 6.8], [6.29, 0.42, 0.05], [2.07, 7.36, 1.04], [1.51, 5.96, 9.13], [4.12, 4.16, 4.69], [10.1, 6.2, 8.03], [7.85, 7.18, 9.22], [5.57, 1.32, 8.54], [2.12, 8.31, 8.92], [8.65, 6.76, 1.64], [3.7, 1.42, 3.07], [1.01, 0.48, 9.07], [1.0, 4.4, 5.35], [6.06, 7.26, 3.12], [7.2, 4.61, 2.43], [7.91, 7.12, 6.41], [0.87, 7.69, 3.74], [6.2, 9.56, 8.23], [2.31, 3.77, 2.81], [8.13, 4.36, 9.2], [1.82, 10.2, 3.35], [8.11, 3.24, 4.59], [5.76, 2.54, 3.9], [0.84, 7.7, 6.7], [10.55, 2.2, 5.48], [2.37, 2.97, 7.65], [1.68, 2.04, 0.77], [8.73, 0.23, 7.55], [1.63, 10.13, 0.83], [7.81, 1.29, 2.47], [0.36, 5.5, 1.92], [4.62, 2.88, 1.06], [6.71, 8.41, 0.6], [6.46, 5.51, 4.94], [9.91, 1.17, 10.84], [4.43, 7.85, 7.74], [6.54, 4.86, 7.39], [10.48, 8.49, 1.79], [4.55, 5.09, 2.04], [10.35, 9.24, 9.09], [7.13, 0.2, 4.61], [3.51, 10.56, 7.72], [10.84, 3.88, 10.87], [6.04, 5.91, 0.1], [3.89, 0.37, 0.68], [3.07, 5.57, 6.82], [2.42, 1.78, 5.54], [4.38, 8.96, 10.64], [4.73, 0.39, 5.74], [8.34, 10.36, 9.93]], "Ti": [[5.34, 0.65, 4.06], [1.41, 8.64, 5.29], [8.24, 3.1, 2.66], [1.31, 8.76, 2.07], [5.49, 9.78, 0.96], [0.8, 3.32, 1.9], [8.35, 10.28, 3.39], [6.98, 7.54, 4.82], [9.94, 4.18, 5.09], [7.11, 0.08, 8.64], [4.52, 9.33, 6.59], [8.14, 0.88, 0.63], [10.25, 6.73, 2.85], [4.79, 1.63, 10.53], [1.16, 6.04, 0.23], [9.3, 3.21, 10.07], [3.8, 1.49, 7.39], [4.07, 3.33, 2.94], [2.3, 0.66, 1.95], [3.08, 6.67, 8.29]]}}, "density": {"method": "The volume that VASP's r²SCAN+rVV10 gave after the learned potential's quench.", "known_error": "It was 4% from the measured density (root mean square) in 45 oxide glasses and dense films.", "g_per_cm3": 4.88}, "thermal_conductivity": {"method": "Calculated by the harmonic theory of Allen and Feldman, in r²SCAN+rVV10 without spin, by our plane-wave PAW DFT code. That relaxed the cell's atoms again at its volume, to 0.003 eV/Å, and found its force constants by perturbation theory, at 500 eV and Γ. They were interpolated to 4×4×4 wavevectors, with the long-ranged forces of the Born charges. A mode's diffusivity sums its couplings to the others by the heat flux, and we gave that sum's delta function a Gaussian's standard deviation of 1.1 meV, which is four spacings of the lower half of the modes. The modes have Bose–Einstein statistics, and the structure is frozen at every temperature. Anharmonicity, the long free paths of sound waves, any electrons' heat and a film's interfaces are left out.", "known_error": "It usually reads low, and it failed its check on films. For about 55 bulk oxide glasses at room temperature, it gave a median 0.8 of the measured value, and 0.65 to 1.1 for eight in ten. About a quarter of those were measured as diffusivities, which we multiplied by our own heat capacities. For 19 oxide and nitride films the median was 0.8 too, but that range was 0.5 to 1.6, and it predicted the changes between one laboratory's films no better than assuming none. In–Zn and In–Ga–Zn oxides read 0.45 to 0.75, and no oxide of Hf or Zr could be checked. Other temperatures are nearly unchecked, and the cold values can be much lower still, as Si₃N₄'s was at 100 K.", "cautions": ["Some of these results are doubtful; see the notes after them."], "at_300_k_w_per_m_k": 0.914, "along_x_y_and_z_at_300_k_w_per_m_k": [0.953, 0.882, 0.908], "by_temperature_w_per_m_k": {"100 K": 0.437, "150 K": 0.618, "200 K": 0.75, "250 K": 0.845, "300 K": 0.914, "400 K": 1.0, "500 K": 1.05, "600 K": 1.08}, "notes_on_the_results": {"cautions": ["In this cell, some interpolated modes away from Γ are imaginary, and are left out."]}}, "dielectric_response": {"method": "Perturbation theory in r²SCAN+rVV10 by our DFT code, on a shifted 2×2×2 mesh, with the ions' part from the harmonic modes at Γ. One soft mode can dominate that part in a cell.", "known_error": "These weren't themselves checked against measurements. In 356 oxide cells both constants were a median 2% above those of a method in VASP, whose static constant erred by about 25% against measured oxides. That one was 1.6 to 1.8 times too high for five of nine films with much La or Zr, and only 0.4 to 0.6 of the four highest measured constants, those of Nb₂O₅, SrTa₂O₆, LaLuO₃ and a bismuth borate.", "electronic_dielectric_constant": 5.02, "static_dielectric_constant": 25.2, "mean_born_charges_e": {"Lu": 4.06, "Nb": 6.22, "O": -2.55, "Ti": 5.1}}, "notes_on_the_results": {"remarks": ["One melt gave no relaxation. The relaxation stalled."]}, "run_times": ["r²SCAN+rVV10 relaxation, perturbation theory with a field and Allen–Feldman sums in our DFT code (104 atoms): 648 s on 16 vCPUs (AMD EPYC)."]}